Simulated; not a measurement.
{"reaction": "InCl2(OH) → InCl2 + OH", "what": "Loss of OH from dichloro(hydroxo)indium as a radical, in the gas", "ligands": {"OH": "hydroxo"}, "about": "Each species is calculated as one uncharged molecule in vacuum, in its lowest form found, whatever its form in a real solid, liquid or vapour. Molecules are chosen to fill series, and some have never been made.", "series": ["Loss of OH from MCl2(OH) as a radical, in the gas", "Loss of X from InCl2X as a radical, in the gas", "Loss of OH from In(OH)Z2 as a radical, in the gas", "Loss of OH from In(OH)ₙCl₃₋ₙ as a radical, in the gas"], "method": {"program": "The DFT code, in Gaussian basis sets, with all electrons and scalar relativity (X2C).", "structures": "Shapes, conformers and spins were searched with the learned potential OrbMol-v2. The lowest few of each spin were then relaxed in PBE0-D3(BJ), which also gave the harmonic vibrations. That used x2c-TZVPPall on C and H, and the energies' basis on other atoms.", "energies": "Single points on those structures, each with a search for lower electronic states, in x2c-TZVPPall (quadruple zeta from K on) with added diffuse functions, and with no counterpoise correction. Open shells are unrestricted, and so is a singlet where that lowers it. Each species has the spin that is lowest in ωB97M-V, which is the main method. ωB97M(2) is a double hybrid.", "CCSD(T)": "On restricted Hartree–Fock orbitals, in x2c-TZVPPall, plus MP2's change on going to x2c-QZVPPall with added diffuse functions. Hf to Hg instead have cc-pwCVTZ-PP and cc-pwCVQZ-PP, with core potentials. The valence is correlated, with any shells just under it, and the rest is frozen. It isn't extrapolated to a complete basis.", "thermal_terms": "An ideal gas at 1 bar, of rigid rotors with PBE0-D3(BJ)'s unscaled harmonic vibrations. The entropy of modes under about 100 cm⁻¹ is damped by Grimme's formula. Only one conformer counts, so entropies and free energies of floppy molecules are rough. All the methods share these terms, and the spin–orbit shift.", "charges_and_bond_orders": "Intrinsic charges and spin populations come from the DFT code's own form of intrinsic atomic orbitals, and bond orders are Wiberg–Mayer indices in similar orbitals.", "spin_orbit_coupling": "Its shift is that of self-consistent two-component PBE0, in a triple-zeta basis with spin–orbit core potentials on heavy atoms. A light degenerate radical has its first-order lowering instead, and a free F, Cl or Br atom has its hydride's shift plus that lowering (an atom's from the DFT code's built-in PBE atom)."}, "check_against_measurements": "This reaction counts as unchecked, as the check had too few cases like it. On 36 measured main-group bond enthalpies (nearly all to H, halogens or alkyls, and none of them to Ga or In), ωB97M-V is off by a mean of 10 kJ/mol (3.1%), and passes the marks that were set beforehand.", "check_of_the_search": "Of 139 random reactions that were searched again, with 2.5 times the effort and other random starts, 0 of 263 species and 2 of 32 saddles came out over 4 kJ/mol lower. The largest fall in a barrier was 41 kJ/mol (13%). The reaction enthalpies moved by a mean of 0.1 kJ/mol (0.04%). That leaves out 1 whose repeat hadn't ended.", "products_less_reactants": {"enthalpy_at_298_K_kJ_per_mol": {"ωB97M-V": 342.8, "PBE0-D3(BJ)": 326.4, "r²SCAN-D4": 328.0, "ωB97M(2)": 348.8, "CCSD(T)": 344.1}, "agreement": "The 5 values agree on its sign. They span 22 kJ/mol, or 7% of ωB97M-V's.", "its_parts_kJ_per_mol": {"ωB97M-V electronic energy": 352.8, "spin–orbit shift": -0.8, "PBE0-D3(BJ) zero-point energy": -13.3, "heating to 298 K": 4.2}, "PBE0-D3(BJ)_entropy_at_298_K_J_per_mol_K": 146, "ωB97M-V_Gibbs_energy_at_1_bar_kJ_per_mol": {"298 K": 299, "500 K": 269, "700 K": 239}, "D3(BJ)_dispersion's_part_of_PBE0's_value_kJ_per_mol": 2.8}, "the_broken_bond_in_PBE0-D3(BJ)": {"ligand": "OH", "distances_Å": {"In–O": 1.962}, "bond_order": 0.82, "relaxed_force_constant_N_per_m": 325, "ligand's_intrinsic_charge_e": -0.45, "ligand's_Bader_charge_e": -0.59, "electronic_energy_to_part_the_unrelaxed_fragments_kJ_per_mol": 339, "their_relaxation_afterwards_kJ_per_mol": {"the rest": -3, "the ligand": 0}}, "ceilings_on_the_rate": {"method": "A rough ceiling, as no path was searched: the equilibrium constant, times the rate at which the two products would rejoin if every collision of hard spheres 5 Å across did so, and at most kT/h. A barrier to rejoining, a change of spin or the need to line up makes the real rate lower, perhaps by powers of ten. It's the forward rate alone, in the high-pressure limit, so a small molecule at a reactor's pressure can be far slower, and a surface far faster. The rates aren't checked against measurements, and an error of 10 kJ/mol changes one 8-fold at 300 °C. The methods share their entropies, whose error can be tenfold too, and isn't in the spread.", "200 °C": {"log10_of_the_rate_per_s": {"ωB97M-V": -20.2, "PBE0-D3(BJ)": -18.3, "r²SCAN-D4": -18.5, "ωB97M(2)": -20.8, "CCSD(T)": -20.3}, "spread_across_methods_in_powers_of_ten": 2.5, "in_ωB97M-V": {"set_by": "the products' parting", "ΔH_kJ_per_mol": 342, "log10_of_the_prefactor_of_exp(−ΔH/RT)_per_s": 17.6}}, "300 °C": {"log10_of_the_rate_per_s": {"ωB97M-V": -13.6, "PBE0-D3(BJ)": -12.1, "r²SCAN-D4": -12.2, "ωB97M(2)": -14.1, "CCSD(T)": -13.7}, "spread_across_methods_in_powers_of_ten": 2.0, "in_ωB97M-V": {"set_by": "the products' parting", "ΔH_kJ_per_mol": 342, "log10_of_the_prefactor_of_exp(−ΔH/RT)_per_s": 17.6}}, "400 °C": {"log10_of_the_rate_per_s": {"ωB97M-V": -9.0, "PBE0-D3(BJ)": -7.7, "r²SCAN-D4": -7.8, "ωB97M(2)": -9.4, "CCSD(T)": -9.1}, "spread_across_methods_in_powers_of_ten": 1.7, "in_ωB97M-V": {"set_by": "the products' parting", "ΔH_kJ_per_mol": 341, "log10_of_the_prefactor_of_exp(−ΔH/RT)_per_s": 17.5}}}, "species": [{"species": "InCl2(OH)", "name": "dichloro(hydroxo)indium", "formula": "HCl2InO", "spin": "singlet", "starts_relaxed": {"by the learned potential": 24, "by DFT, until clearly higher": 3}, "in_PBE0-D3(BJ)": {"bonds_to_the_centre": [{"ligand": "Cl", "count": 1, "distances_Å": {"In–Cl": 2.292}, "bond_order": 0.94, "relaxed_force_constant_N_per_m": 233, "ligand's_intrinsic_charge_e": -0.35}, {"ligand": "Cl", "count": 1, "distances_Å": {"In–Cl": 2.308}, "bond_order": 0.9, "relaxed_force_constant_N_per_m": 219, "ligand's_intrinsic_charge_e": -0.37}, {"ligand": "OH", "count": 1, "distances_Å": {"In–O": 1.962}, "bond_order": 0.82, "relaxed_force_constant_N_per_m": 325, "ligand's_intrinsic_charge_e": -0.45}], "angles_degrees": {"Cl–In–Cl": [120], "Cl–In–O": [120]}, "centre's_charge_e": {"intrinsic": 1.17, "Bader": 1.7}, "dipole_moment_D": 1.34, "highest_filled_level_eV": -9.27, "orbital_gap_eV": 6.64, "zero_point_energy_kJ_per_mol": 40.3, "entropy_at_298_K_J_per_mol_K": 349, "strongest_harmonic_infrared_bands_[cm⁻¹,km/mol]": [[313, 82], [392, 70], [625, 81], [850, 73], [3891, 79]], "atoms_Å": "In 0.000 0.000 0.000; Cl -1.011 -1.942 0.677; Cl -1.238 1.928 -0.274; O 1.931 0.014 -0.348; H 2.243 0.878 -0.626"}}, {"species": "InCl2", "name": "indium dichloride", "formula": "Cl2In", "spin": "doublet", "⟨S²⟩_in_ωB97M-V": 0.755, "starts_relaxed": {"by the learned potential": 8, "by DFT, until clearly higher": 3}, "in_PBE0-D3(BJ)": {"bonds_to_the_centre": [{"ligand": "Cl", "count": 2, "distances_Å": {"In–Cl": 2.352}, "bond_order": 0.95, "relaxed_force_constant_N_per_m": 178, "ligand's_intrinsic_charge_e": -0.36}], "angles_degrees": {"Cl–In–Cl": [119]}, "centre's_charge_e": {"intrinsic": 0.72, "Bader": 1.12}, "centre's_intrinsic_spin_population": 0.67, "dipole_moment_D": 2.57, "highest_filled_level_eV": -7.11, "orbital_gap_eV": 2.65, "zero_point_energy_kJ_per_mol": 4.5, "entropy_at_298_K_J_per_mol_K": 312, "strongest_harmonic_infrared_bands_[cm⁻¹,km/mol]": [[320, 19], [349, 82]], "atoms_Å": "In 0.000 0.000 0.000; Cl -2.211 -0.617 0.513; Cl 1.285 -1.389 -1.397"}}, {"species": "OH", "name": "hydroxyl radical", "formula": "HO", "smiles": "[OH]", "spin": "doublet", "⟨S²⟩_in_ωB97M-V": 0.753}], "run_times": ["search over shapes, conformers and spins, with the learned potential OrbMol-v2, 3 runs (2 to 5 atoms): 12 to 23 s each on 4 vCPUs (AMD EPYC, Intel Xeon).", "PBE0-D3(BJ) relaxations and vibrations, in the DFT code, 3 runs (2 to 5 atoms): 5 to 164 s each on 4 vCPUs (AMD EPYC).", "single points in four functionals, with PBE0's charges and bond orders, in the DFT code, 3 runs (2 to 5 atoms): 8 to 76 s each on 4 vCPUs (AMD EPYC).", "PBE0 single points without and with spin–orbit coupling, in the DFT code, 3 runs (2 to 5 atoms): 4 to 23 s each on 4 vCPUs (AMD EPYC).", "CCSD(T) in a triple-zeta basis, and MP2 in a quadruple-zeta one, in the DFT code, 2 runs (3 to 5 atoms): 14 to 22 s each on 8 vCPUs (AMD EPYC).", "CCSD(T) in a triple-zeta basis, and MP2 in a quadruple-zeta one, in the DFT code (2 atoms): 3 s on 4 vCPUs (AMD EPYC).", "PBE0-D3(BJ) single points of the two unrelaxed fragments, in the DFT code (3 atoms): 5 s on 4 vCPUs (AMD EPYC)."]}